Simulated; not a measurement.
{"formula": "AgCl2", "space_group": "C2/m", "property": "altermagnetism and spin splitting", "method": {"name": "r²SCAN+rVV10", "program": "dft", "known_error": "Its classing of a given order agreed with a second analysis for all 137 antiferromagnets in our tests, so it is as sure as the calculated order and structure."}, "notes": ["These values belong to the calculated collinear order, which may well not be the real one, and another order would have others.", "In the calculated order, spins are opposed in half of the Ag–Ag pairs at 3.56 Å and in 1/4 at 4.00 Å. The real crystal's pattern can be another.", "The remaining notes are on the crystal's structure and ground state.", "Without a U, the gap in r²SCAN+rVV10 of a compound with moments on an open d shell can be several times too narrow.", "r²SCAN+rVV10 can choose the wrong magnetic order, or give one to a crystal that really has none."], "caution": "The crystal's structure or ground state is in some doubt; see the notes after the results.", "structure": {"cell": {"a": 7.164, "b": 3.561, "c": 6.73, "beta": 123.28}, "sites": [["Ag", "2a", 0, 0, 0], ["Cl", "4i", 0.5061, 0, 0.2556]], "relaxed_in": "r²SCAN+rVV10", "starting_structure": "a calculated one, made by putting other elements into a structure from the Materials Project or the Crystallography Open Database and relaxing it with the learned potential PET-OMat"}, "values": {"is_altermagnet": false, "largest_spin_moment_within_a_sphere_μB": 0.35}, "ground_state": {"method": "r²SCAN+rVV10", "program": "dft", "energy_above_hull_meV_per_atom": 7, "magnetic_order": "antiferromagnetic"}, "notes_on_the_results": {"notes": ["It isn't an altermagnet, since a translation takes one spin's atoms to the other's, which makes the two spins' bands the same at every k-point. None of the orders that were searched is one.", "The remaining notes are on the crystal's structure and ground state.", "Learned potentials relaxed some other structures of this formula and put them higher, and DFT didn't calculate them, so one may still be lower.", "A non-collinear magnetic order, of which none was calculated, is likely to be lower.", "In its magnetic order, a distortion shifts atoms by up to 0.02 Å, which is averaged out in the structure that is given."]}}